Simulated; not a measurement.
{"series": "Quadrupole couplings: oxygen vacancies in amorphous In–Ga–Zn oxides with Ga:Zn = 1:2", "what_changes": "In's share of the cations, and the rate of cooling where the members' names differ in it", "about": "These values are gathered from the members' own records, and the series may have further members that aren't given here. A pair of members is compared in the methods that have both. The methods disagree on it if two put it in opposite orders, each by more than any stated margin, and it's otherwise too close to tell if one is within that margin. Signs are counted likewise. A percentage is null where the mean size is within the margin. Agreement between methods doesn't show that they're right.", "quantities": [{"quantity": "the mean over a film of the size of ¹⁷O's C_Q at the most changed O within 4 Å at charge +2, in MHz", "methods_and_checks": ["Plane-wave PAW DFT in VASP 6.6.1, with the potentials In_d, Ga_d_GW, Zn, O and H, at 450 eV, in a periodic amorphous cell of about 72 metal atoms, made self-consistent at the one k-point (¼, ¼, ¼). Each run begins with a rough one in PBEsol, which in a charged cell gives a BRMIX warning, as it starts from neutral atoms. Every run is a single point at a structure that r²SCAN relaxed in our DFT code, in a cell that a learned potential had quenched. A defect's structure is a minimum from a search about one site. It needn't be the lowest there, nor its charge the stable one. The cell has one defect for about 100 O, and a uniform background cancels any charge. Its O are matched to the perfect film's by the least movement, which also names any vacant site, and a distance from the defect is from the nearest of that site and its H. r²SCAN and LAK are meta-GGAs, and HSE06 is a screened hybrid. A quadrupole coupling, as NMR sees it, is C_Q = eQV_zz/h, where V_zz is the largest principal value in size of the electric field gradient at the nucleus, with the atoms at rest and no spin. η is that tensor's asymmetry, from 0 to 1, and near 1 the sign of C_Q means little. Q is 2.85783 for ²H, −25.58 for ¹⁷O, 772 for ¹¹⁵In, 107 for ⁷¹Ga and 122 for ⁶⁷Zn, in mb (Pyykkö, Mol. Phys. 116, 1328, 2018), the last good to 8%. The cores are frozen, so their polarisation is left out. The atoms described are any H, any hydroxyl's O, the nearest metal to any H on metal and, where electrons are trapped, the nearby metal or pair of metals whose spheres gain most s electrons in r²SCAN. Beside an H, those must also match the metals that hold the electrons in our DFT code. If that leaves no O or no metal, the most changed one is added, which is that within 4 Å whose 1s level the defect moves most, up or down. In, Ga and Zn count as bonded to O within 2.65, 2.35 and 2.5 Å, and to H within 2.45, 2.2 and 2.25, and H to O within 1.3. Against PySCF's r²SCAN with all electrons in 11 small molecules, the gradients at In, Ga and Zn were on average 10 to 12% too small with the usual potentials, and 2 to 4% with semicore ones, which free the next s and p shells. With either they were about 4% too small at O, and 3% too large at H. In four cells of amorphous InGaZnO₄, semicore potentials raised In's by 10%, Ga's by 9% and Zn's by 4%. No value here is corrected for that. In five defects' cells with the usual potentials, a cutoff of 600 eV or four k-points moved an element's in r²SCAN by under 1% on average. No larger cell was tried, and no second code has repeated a film. Against seven measured couplings of Zn, Ga and O in crystalline oxides and hydroxides, r²SCAN's median miss was 20%, which misses our bar of 15%, LAK's 20% and HSE06's 18%. r²SCAN's were 20 to 26% too small at three Ga, 43% at the one Zn, and up to 17% too large at three O. With semicore potentials, which we tried afterwards, its median miss was 18%. We found none at In or H, or in a film. Sites with no such form, which can be most of them, give no value. Two sites that lead to one form count once, and a quantity is over those that have it in all its methods. The methods share their atoms, so they can agree on a difference that is only the sample's scatter."], "members": [{"member": "In:Ga:Zn = 0:1:2, cooled at 30 K/ps", "note": "Over 31 values, with a standard error of about 0.24. In 6, the form lies over another that a wider search found at its site. In 18, the form leaves a lasting rearrangement of the film.", "r²SCAN": 3.97, "LAK": 3.75, "HSE06": 4.1}, {"member": "In:Ga:Zn = 1:3:6, cooled at 10 K/ps", "note": "Over 37 values, with a standard error of about 0.21. In 10, the form lies over another that a wider search found at its site. In 20, the form leaves a lasting rearrangement of the film. In 1, the form relaxes to another structure in HSE06.", "r²SCAN": 3.5, "LAK": 3.31}, {"member": "In:Ga:Zn = 1:1:2, cooled at 30 K/ps", "note": "Over 35 values, with a standard error of about 0.22. In 18, the form leaves a lasting rearrangement of the film. In 1, the form relaxes to another structure in HSE06. In 6, the form lies over another that a wider search found at its site.", "r²SCAN": 3.37, "LAK": 3.17, "HSE06": 3.49}, {"member": "In:Ga:Zn = 2:1:2, cooled at 10 K/ps", "note": "Over 31 values, with a standard error of about 0.25. In 12, the form leaves a lasting rearrangement of the film. In 7, the form lies over another that a wider search found at its site."}, {"member": "In:Ga:Zn = 3:1:2, cooled at 10 K/ps", "note": "Over 29 values, with a standard error of about 0.23. In 2, the form lies over another that a wider search found at its site. In 10, the form leaves a lasting rearrangement of the film. In 1, the form relaxes to another structure in HSE06.", "r²SCAN": 3.49, "LAK": 3.27, "HSE06": 3.66}]}, {"quantity": "the mean over a film of the size of ¹⁷O's C_Q at the most changed O within 4 Å at charge 0, in MHz", "methods_and_checks": ["Plane-wave PAW DFT in VASP 6.6.1, with the potentials In_d, Ga_d_GW, Zn, O and H, at 450 eV, in a periodic amorphous cell of about 72 metal atoms, made self-consistent at the one k-point (¼, ¼, ¼). Each run begins with a rough one in PBEsol, which in a charged cell gives a BRMIX warning, as it starts from neutral atoms. Every run is a single point at a structure that r²SCAN relaxed in our DFT code, in a cell that a learned potential had quenched. A defect's structure is a minimum from a search about one site. It needn't be the lowest there, nor its charge the stable one. The cell has one defect for about 100 O, and a uniform background cancels any charge. Its O are matched to the perfect film's by the least movement, which also names any vacant site, and a distance from the defect is from the nearest of that site and its H. r²SCAN and LAK are meta-GGAs, and HSE06 is a screened hybrid. A quadrupole coupling, as NMR sees it, is C_Q = eQV_zz/h, where V_zz is the largest principal value in size of the electric field gradient at the nucleus, with the atoms at rest and no spin. η is that tensor's asymmetry, from 0 to 1, and near 1 the sign of C_Q means little. Q is 2.85783 for ²H, −25.58 for ¹⁷O, 772 for ¹¹⁵In, 107 for ⁷¹Ga and 122 for ⁶⁷Zn, in mb (Pyykkö, Mol. Phys. 116, 1328, 2018), the last good to 8%. The cores are frozen, so their polarisation is left out. The atoms described are any H, any hydroxyl's O, the nearest metal to any H on metal and, where electrons are trapped, the nearby metal or pair of metals whose spheres gain most s electrons in r²SCAN. Beside an H, those must also match the metals that hold the electrons in our DFT code. If that leaves no O or no metal, the most changed one is added, which is that within 4 Å whose 1s level the defect moves most, up or down. In, Ga and Zn count as bonded to O within 2.65, 2.35 and 2.5 Å, and to H within 2.45, 2.2 and 2.25, and H to O within 1.3. Against PySCF's r²SCAN with all electrons in 11 small molecules, the gradients at In, Ga and Zn were on average 10 to 12% too small with the usual potentials, and 2 to 4% with semicore ones, which free the next s and p shells. With either they were about 4% too small at O, and 3% too large at H. In four cells of amorphous InGaZnO₄, semicore potentials raised In's by 10%, Ga's by 9% and Zn's by 4%. No value here is corrected for that. In five defects' cells with the usual potentials, a cutoff of 600 eV or four k-points moved an element's in r²SCAN by under 1% on average. No larger cell was tried, and no second code has repeated a film. Against seven measured couplings of Zn, Ga and O in crystalline oxides and hydroxides, r²SCAN's median miss was 20%, which misses our bar of 15%, LAK's 20% and HSE06's 18%. r²SCAN's were 20 to 26% too small at three Ga, 43% at the one Zn, and up to 17% too large at three O. With semicore potentials, which we tried afterwards, its median miss was 18%. We found none at In or H, or in a film. Sites with no such form, which can be most of them, give no value. Two sites that lead to one form count once, and a quantity is over those that have it in all its methods. The methods share their atoms, so they can agree on a difference that is only the sample's scatter."], "members": [{"member": "In:Ga:Zn = 0:1:2, cooled at 30 K/ps", "note": "Over 28 values, with a standard error of about 0.23. In 7, the form leaves a lasting rearrangement of the film.", "r²SCAN": 3.6, "LAK": 3.37, "HSE06": 3.72}, {"member": "In:Ga:Zn = 1:3:6, cooled at 10 K/ps", "note": "Over 33 values, with a standard error of about 0.23. In 4, the form leaves a lasting rearrangement of the film. In 1, the form lies over another that a wider search found at its site. In 3, the form is shallow in r²SCAN, and may ionise in a larger cell.", "r²SCAN": 3.43, "LAK": 3.23, "HSE06": 3.56}, {"member": "In:Ga:Zn = 1:1:2, cooled at 30 K/ps", "note": "Over 32 values, with a standard error of about 0.23. In 6, the form leaves a lasting rearrangement of the film. In 1, the form relaxes to another structure in HSE06. In 1, the form is shallow in r²SCAN, and may ionise in a larger cell.", "r²SCAN": 3.18, "LAK": 2.98, "HSE06": 3.3}, {"member": "In:Ga:Zn = 2:1:2, cooled at 10 K/ps", "note": "Over 27 values, with a standard error of about 0.25. In 5, the form is shallow in r²SCAN, and may ionise in a larger cell. In 1, the form leaves a lasting rearrangement of the film.", "r²SCAN": 3.54, "LAK": 3.32, "HSE06": 3.7}, {"member": "In:Ga:Zn = 3:1:2, cooled at 10 K/ps", "note": "Over 24 values, with a standard error of about 0.26. In 8, the form is shallow in r²SCAN, and may ionise in a larger cell. In 6, the form leaves a lasting rearrangement of the film.", "r²SCAN": 3.17, "LAK": 2.98, "HSE06": 3.31}], "agreement": {"margin": 0.36, "all methods": {"on_each_member's_sign": {"agree": 5, "disagree": 0}, "on_each_pair's_order": {"agree": 2, "disagree": 0, "too_close_to_tell": 8}}, "LAK against r²SCAN": {"on_each_member's_sign": {"agree": 5, "disagree": 0}, "on_each_pair's_order": {"agree": 2, "disagree": 0, "too_close_to_tell": 8}, "mean_difference": -0.208, "mean_absolute_difference_as_percent_of_the_mean_size": 6.1, "mean_absolute_difference_in_changes_between_members_as_percent_of_their_mean_size": null}, "HSE06 against r²SCAN": {"on_each_member's_sign": {"agree": 5, "disagree": 0}, "on_each_pair's_order": {"agree": 3, "disagree": 0, "too_close_to_tell": 7}, "mean_difference": 0.134, "mean_absolute_difference_as_percent_of_the_mean_size": 4.0, "mean_absolute_difference_in_changes_between_members_as_percent_of_their_mean_size": null}}}, {"quantity": "the mean over a film of the size of ⁶⁷Zn's C_Q at a metal with a share of the trapped electrons at charge 0, in MHz", "methods_and_checks": ["Plane-wave PAW DFT in VASP 6.6.1, with the potentials In_d, Ga_d_GW, Zn, O and H, at 450 eV, in a periodic amorphous cell of about 72 metal atoms, made self-consistent at the one k-point (¼, ¼, ¼). Each run begins with a rough one in PBEsol, which in a charged cell gives a BRMIX warning, as it starts from neutral atoms. Every run is a single point at a structure that r²SCAN relaxed in our DFT code, in a cell that a learned potential had quenched. A defect's structure is a minimum from a search about one site. It needn't be the lowest there, nor its charge the stable one. The cell has one defect for about 100 O, and a uniform background cancels any charge. Its O are matched to the perfect film's by the least movement, which also names any vacant site, and a distance from the defect is from the nearest of that site and its H. r²SCAN and LAK are meta-GGAs, and HSE06 is a screened hybrid. A quadrupole coupling, as NMR sees it, is C_Q = eQV_zz/h, where V_zz is the largest principal value in size of the electric field gradient at the nucleus, with the atoms at rest and no spin. η is that tensor's asymmetry, from 0 to 1, and near 1 the sign of C_Q means little. Q is 2.85783 for ²H, −25.58 for ¹⁷O, 772 for ¹¹⁵In, 107 for ⁷¹Ga and 122 for ⁶⁷Zn, in mb (Pyykkö, Mol. Phys. 116, 1328, 2018), the last good to 8%. The cores are frozen, so their polarisation is left out. The atoms described are any H, any hydroxyl's O, the nearest metal to any H on metal and, where electrons are trapped, the nearby metal or pair of metals whose spheres gain most s electrons in r²SCAN. Beside an H, those must also match the metals that hold the electrons in our DFT code. If that leaves no O or no metal, the most changed one is added, which is that within 4 Å whose 1s level the defect moves most, up or down. In, Ga and Zn count as bonded to O within 2.65, 2.35 and 2.5 Å, and to H within 2.45, 2.2 and 2.25, and H to O within 1.3. Against PySCF's r²SCAN with all electrons in 11 small molecules, the gradients at In, Ga and Zn were on average 10 to 12% too small with the usual potentials, and 2 to 4% with semicore ones, which free the next s and p shells. With either they were about 4% too small at O, and 3% too large at H. In four cells of amorphous InGaZnO₄, semicore potentials raised In's by 10%, Ga's by 9% and Zn's by 4%. No value here is corrected for that. In five defects' cells with the usual potentials, a cutoff of 600 eV or four k-points moved an element's in r²SCAN by under 1% on average. No larger cell was tried, and no second code has repeated a film. Against seven measured couplings of Zn, Ga and O in crystalline oxides and hydroxides, r²SCAN's median miss was 20%, which misses our bar of 15%, LAK's 20% and HSE06's 18%. r²SCAN's were 20 to 26% too small at three Ga, 43% at the one Zn, and up to 17% too large at three O. With semicore potentials, which we tried afterwards, its median miss was 18%. We found none at In or H, or in a film. Sites with no such form, which can be most of them, give no value. Two sites that lead to one form count once, and a quantity is over those that have it in all its methods. The methods share their atoms, so they can agree on a difference that is only the sample's scatter."], "members": [{"member": "In:Ga:Zn = 0:1:2, cooled at 30 K/ps", "note": "Over 24 values, with a standard error of about 2.4. In 6, the form leaves a lasting rearrangement of the film.", "r²SCAN": 24.5, "LAK": 25.2, "HSE06": 25.5}, {"member": "In:Ga:Zn = 1:3:6, cooled at 10 K/ps", "note": "Over 23 values, with a standard error of about 1.8. In 4, the form leaves a lasting rearrangement of the film. In 2, the form is shallow in r²SCAN, and may ionise in a larger cell.", "r²SCAN": 19.9, "LAK": 20.6, "HSE06": 20.8}, {"member": "In:Ga:Zn = 1:1:2, cooled at 30 K/ps", "note": "Over 10 values, with a standard error of about 3.4. In 4, the form leaves a lasting rearrangement of the film. In 1, the form is shallow in r²SCAN, and may ionise in a larger cell.", "r²SCAN": 19.0, "LAK": 19.6, "HSE06": 19.8}, {"member": "In:Ga:Zn = 2:1:2, cooled at 10 K/ps", "note": "Over 11 values, with a standard error of about 3.0. In 1, the form is shallow in r²SCAN, and may ionise in a larger cell. In 1, the form leaves a lasting rearrangement of the film.", "r²SCAN": 23.6, "LAK": 24.4, "HSE06": 24.4}], "agreement": {"margin": 4.8, "all methods": {"on_each_member's_sign": {"agree": 4, "disagree": 0}, "on_each_pair's_order": {"agree": 1, "disagree": 0, "too_close_to_tell": 5}}, "LAK against r²SCAN": {"on_each_member's_sign": {"agree": 4, "disagree": 0}, "on_each_pair's_order": {"agree": 1, "disagree": 0, "too_close_to_tell": 5}, "mean_difference": 0.7, "mean_absolute_difference_as_percent_of_the_mean_size": 3.2, "mean_absolute_difference_in_changes_between_members_as_percent_of_their_mean_size": null}, "HSE06 against r²SCAN": {"on_each_member's_sign": {"agree": 4, "disagree": 0}, "on_each_pair's_order": {"agree": 1, "disagree": 0, "too_close_to_tell": 5}, "mean_difference": 0.875, "mean_absolute_difference_as_percent_of_the_mean_size": 4.0, "mean_absolute_difference_in_changes_between_members_as_percent_of_their_mean_size": null}}}, {"quantity": "the mean over a film of the size of ⁶⁷Zn's C_Q at the most changed metal within 4 Å at charge +2, in MHz", "methods_and_checks": ["Plane-wave PAW DFT in VASP 6.6.1, with the potentials In_d, Ga_d_GW, Zn, O and H, at 450 eV, in a periodic amorphous cell of about 72 metal atoms, made self-consistent at the one k-point (¼, ¼, ¼). Each run begins with a rough one in PBEsol, which in a charged cell gives a BRMIX warning, as it starts from neutral atoms. Every run is a single point at a structure that r²SCAN relaxed in our DFT code, in a cell that a learned potential had quenched. A defect's structure is a minimum from a search about one site. It needn't be the lowest there, nor its charge the stable one. The cell has one defect for about 100 O, and a uniform background cancels any charge. Its O are matched to the perfect film's by the least movement, which also names any vacant site, and a distance from the defect is from the nearest of that site and its H. r²SCAN and LAK are meta-GGAs, and HSE06 is a screened hybrid. A quadrupole coupling, as NMR sees it, is C_Q = eQV_zz/h, where V_zz is the largest principal value in size of the electric field gradient at the nucleus, with the atoms at rest and no spin. η is that tensor's asymmetry, from 0 to 1, and near 1 the sign of C_Q means little. Q is 2.85783 for ²H, −25.58 for ¹⁷O, 772 for ¹¹⁵In, 107 for ⁷¹Ga and 122 for ⁶⁷Zn, in mb (Pyykkö, Mol. Phys. 116, 1328, 2018), the last good to 8%. The cores are frozen, so their polarisation is left out. The atoms described are any H, any hydroxyl's O, the nearest metal to any H on metal and, where electrons are trapped, the nearby metal or pair of metals whose spheres gain most s electrons in r²SCAN. Beside an H, those must also match the metals that hold the electrons in our DFT code. If that leaves no O or no metal, the most changed one is added, which is that within 4 Å whose 1s level the defect moves most, up or down. In, Ga and Zn count as bonded to O within 2.65, 2.35 and 2.5 Å, and to H within 2.45, 2.2 and 2.25, and H to O within 1.3. Against PySCF's r²SCAN with all electrons in 11 small molecules, the gradients at In, Ga and Zn were on average 10 to 12% too small with the usual potentials, and 2 to 4% with semicore ones, which free the next s and p shells. With either they were about 4% too small at O, and 3% too large at H. In four cells of amorphous InGaZnO₄, semicore potentials raised In's by 10%, Ga's by 9% and Zn's by 4%. No value here is corrected for that. In five defects' cells with the usual potentials, a cutoff of 600 eV or four k-points moved an element's in r²SCAN by under 1% on average. No larger cell was tried, and no second code has repeated a film. Against seven measured couplings of Zn, Ga and O in crystalline oxides and hydroxides, r²SCAN's median miss was 20%, which misses our bar of 15%, LAK's 20% and HSE06's 18%. r²SCAN's were 20 to 26% too small at three Ga, 43% at the one Zn, and up to 17% too large at three O. With semicore potentials, which we tried afterwards, its median miss was 18%. We found none at In or H, or in a film. Sites with no such form, which can be most of them, give no value. Two sites that lead to one form count once, and a quantity is over those that have it in all its methods. The methods share their atoms, so they can agree on a difference that is only the sample's scatter."], "members": [{"member": "In:Ga:Zn = 0:1:2, cooled at 30 K/ps", "note": "Over 25 values, with a standard error of about 3.0. In 3, the form lies over another that a wider search found at its site. In 15, the form leaves a lasting rearrangement of the film.", "r²SCAN": 40.2, "LAK": 40.7, "HSE06": 41.1}, {"member": "In:Ga:Zn = 1:3:6, cooled at 10 K/ps", "note": "Over 24 values, with a standard error of about 3.0. In 12, the form leaves a lasting rearrangement of the film. In 7, the form lies over another that a wider search found at its site. In 1, the form relaxes to another structure in HSE06."}, {"member": "In:Ga:Zn = 1:1:2, cooled at 30 K/ps", "note": "Over 22 values, with a standard error of about 2.3. In 8, the form leaves a lasting rearrangement of the film. In 5, the form lies over another that a wider search found at its site.", "r²SCAN": 48.3, "LAK": 49.0, "HSE06": 49.0}, {"member": "In:Ga:Zn = 2:1:2, cooled at 10 K/ps", "note": "Over 12 values, with a standard error of about 3.9. In 5, the form leaves a lasting rearrangement of the film. In 1, the form lies over another that a wider search found at its site.", "r²SCAN": 29.2, "LAK": 29.6, "HSE06": 29.9}, {"member": "In:Ga:Zn = 3:1:2, cooled at 10 K/ps", "note": "Over 12 values, with a standard error of about 4.3. In 2, the form lies over another that a wider search found at its site. In 5, the form leaves a lasting rearrangement of the film.", "r²SCAN": 34.1, "LAK": 34.7, "HSE06": 34.7}]}, {"quantity": "the mean over a film of the size of ⁷¹Ga's C_Q at a metal with a share of the trapped electrons at charge 0, in MHz", "methods_and_checks": ["Plane-wave PAW DFT in VASP 6.6.1, with the potentials In_d, Ga_d_GW, Zn, O and H, at 450 eV, in a periodic amorphous cell of about 72 metal atoms, made self-consistent at the one k-point (¼, ¼, ¼). Each run begins with a rough one in PBEsol, which in a charged cell gives a BRMIX warning, as it starts from neutral atoms. Every run is a single point at a structure that r²SCAN relaxed in our DFT code, in a cell that a learned potential had quenched. A defect's structure is a minimum from a search about one site. It needn't be the lowest there, nor its charge the stable one. The cell has one defect for about 100 O, and a uniform background cancels any charge. Its O are matched to the perfect film's by the least movement, which also names any vacant site, and a distance from the defect is from the nearest of that site and its H. r²SCAN and LAK are meta-GGAs, and HSE06 is a screened hybrid. A quadrupole coupling, as NMR sees it, is C_Q = eQV_zz/h, where V_zz is the largest principal value in size of the electric field gradient at the nucleus, with the atoms at rest and no spin. η is that tensor's asymmetry, from 0 to 1, and near 1 the sign of C_Q means little. Q is 2.85783 for ²H, −25.58 for ¹⁷O, 772 for ¹¹⁵In, 107 for ⁷¹Ga and 122 for ⁶⁷Zn, in mb (Pyykkö, Mol. Phys. 116, 1328, 2018), the last good to 8%. The cores are frozen, so their polarisation is left out. The atoms described are any H, any hydroxyl's O, the nearest metal to any H on metal and, where electrons are trapped, the nearby metal or pair of metals whose spheres gain most s electrons in r²SCAN. Beside an H, those must also match the metals that hold the electrons in our DFT code. If that leaves no O or no metal, the most changed one is added, which is that within 4 Å whose 1s level the defect moves most, up or down. In, Ga and Zn count as bonded to O within 2.65, 2.35 and 2.5 Å, and to H within 2.45, 2.2 and 2.25, and H to O within 1.3. Against PySCF's r²SCAN with all electrons in 11 small molecules, the gradients at In, Ga and Zn were on average 10 to 12% too small with the usual potentials, and 2 to 4% with semicore ones, which free the next s and p shells. With either they were about 4% too small at O, and 3% too large at H. In four cells of amorphous InGaZnO₄, semicore potentials raised In's by 10%, Ga's by 9% and Zn's by 4%. No value here is corrected for that. In five defects' cells with the usual potentials, a cutoff of 600 eV or four k-points moved an element's in r²SCAN by under 1% on average. No larger cell was tried, and no second code has repeated a film. Against seven measured couplings of Zn, Ga and O in crystalline oxides and hydroxides, r²SCAN's median miss was 20%, which misses our bar of 15%, LAK's 20% and HSE06's 18%. r²SCAN's were 20 to 26% too small at three Ga, 43% at the one Zn, and up to 17% too large at three O. With semicore potentials, which we tried afterwards, its median miss was 18%. We found none at In or H, or in a film. Sites with no such form, which can be most of them, give no value. Two sites that lead to one form count once, and a quantity is over those that have it in all its methods. The methods share their atoms, so they can agree on a difference that is only the sample's scatter."], "members": [{"member": "In:Ga:Zn = 0:1:2, cooled at 30 K/ps", "note": "Over 27 values, with a standard error of about 1.4. In 8, the form leaves a lasting rearrangement of the film.", "r²SCAN": 19.8, "LAK": 20.7, "HSE06": 20.8}, {"member": "In:Ga:Zn = 1:3:6, cooled at 10 K/ps", "note": "Over 29 values, with a standard error of about 1.2. In 4, the form leaves a lasting rearrangement of the film. In 2, the form lies over another that a wider search found at its site.", "r²SCAN": 18.5, "LAK": 19.3, "HSE06": 19.4}, {"member": "In:Ga:Zn = 1:1:2, cooled at 30 K/ps", "note": "Over 22 values, with a standard error of about 2.1. In 5, the form leaves a lasting rearrangement of the film.", "r²SCAN": 18.6, "LAK": 19.5, "HSE06": 19.6}, {"member": "In:Ga:Zn = 2:1:2, cooled at 10 K/ps", "note": "Over 15 values, with a standard error of about 1.2. In 1, the form is shallow in r²SCAN, and may ionise in a larger cell. In 1, the form leaves a lasting rearrangement of the film.", "r²SCAN": 17.6, "LAK": 18.7, "HSE06": 18.5}, {"member": "In:Ga:Zn = 3:1:2, cooled at 10 K/ps", "note": "Over 6 values, with a standard error of about 2.0. In 1, the form leaves a lasting rearrangement of the film.", "r²SCAN": 14.5, "LAK": 15.6, "HSE06": 15.3}], "agreement": {"margin": 2.9, "all methods": {"on_each_member's_sign": {"agree": 5, "disagree": 0}, "on_each_pair's_order": {"agree": 4, "disagree": 0, "too_close_to_tell": 6}}, "LAK against r²SCAN": {"on_each_member's_sign": {"agree": 5, "disagree": 0}, "on_each_pair's_order": {"agree": 4, "disagree": 0, "too_close_to_tell": 6}, "mean_difference": 0.96, "mean_absolute_difference_as_percent_of_the_mean_size": 5.4, "mean_absolute_difference_in_changes_between_members_as_percent_of_their_mean_size": null}, "HSE06 against r²SCAN": {"on_each_member's_sign": {"agree": 5, "disagree": 0}, "on_each_pair's_order": {"agree": 4, "disagree": 0, "too_close_to_tell": 6}, "mean_difference": 0.92, "mean_absolute_difference_as_percent_of_the_mean_size": 5.2, "mean_absolute_difference_in_changes_between_members_as_percent_of_their_mean_size": null}}}, {"quantity": "the mean over a film of the size of ⁷¹Ga's C_Q at the most changed metal within 4 Å at charge +2, in MHz", "methods_and_checks": ["Plane-wave PAW DFT in VASP 6.6.1, with the potentials In_d, Ga_d_GW, Zn, O and H, at 450 eV, in a periodic amorphous cell of about 72 metal atoms, made self-consistent at the one k-point (¼, ¼, ¼). Each run begins with a rough one in PBEsol, which in a charged cell gives a BRMIX warning, as it starts from neutral atoms. Every run is a single point at a structure that r²SCAN relaxed in our DFT code, in a cell that a learned potential had quenched. A defect's structure is a minimum from a search about one site. It needn't be the lowest there, nor its charge the stable one. The cell has one defect for about 100 O, and a uniform background cancels any charge. Its O are matched to the perfect film's by the least movement, which also names any vacant site, and a distance from the defect is from the nearest of that site and its H. r²SCAN and LAK are meta-GGAs, and HSE06 is a screened hybrid. A quadrupole coupling, as NMR sees it, is C_Q = eQV_zz/h, where V_zz is the largest principal value in size of the electric field gradient at the nucleus, with the atoms at rest and no spin. η is that tensor's asymmetry, from 0 to 1, and near 1 the sign of C_Q means little. Q is 2.85783 for ²H, −25.58 for ¹⁷O, 772 for ¹¹⁵In, 107 for ⁷¹Ga and 122 for ⁶⁷Zn, in mb (Pyykkö, Mol. Phys. 116, 1328, 2018), the last good to 8%. The cores are frozen, so their polarisation is left out. The atoms described are any H, any hydroxyl's O, the nearest metal to any H on metal and, where electrons are trapped, the nearby metal or pair of metals whose spheres gain most s electrons in r²SCAN. Beside an H, those must also match the metals that hold the electrons in our DFT code. If that leaves no O or no metal, the most changed one is added, which is that within 4 Å whose 1s level the defect moves most, up or down. In, Ga and Zn count as bonded to O within 2.65, 2.35 and 2.5 Å, and to H within 2.45, 2.2 and 2.25, and H to O within 1.3. Against PySCF's r²SCAN with all electrons in 11 small molecules, the gradients at In, Ga and Zn were on average 10 to 12% too small with the usual potentials, and 2 to 4% with semicore ones, which free the next s and p shells. With either they were about 4% too small at O, and 3% too large at H. In four cells of amorphous InGaZnO₄, semicore potentials raised In's by 10%, Ga's by 9% and Zn's by 4%. No value here is corrected for that. In five defects' cells with the usual potentials, a cutoff of 600 eV or four k-points moved an element's in r²SCAN by under 1% on average. No larger cell was tried, and no second code has repeated a film. Against seven measured couplings of Zn, Ga and O in crystalline oxides and hydroxides, r²SCAN's median miss was 20%, which misses our bar of 15%, LAK's 20% and HSE06's 18%. r²SCAN's were 20 to 26% too small at three Ga, 43% at the one Zn, and up to 17% too large at three O. With semicore potentials, which we tried afterwards, its median miss was 18%. We found none at In or H, or in a film. Sites with no such form, which can be most of them, give no value. Two sites that lead to one form count once, and a quantity is over those that have it in all its methods. The methods share their atoms, so they can agree on a difference that is only the sample's scatter."], "members": [{"member": "In:Ga:Zn = 0:1:2, cooled at 30 K/ps", "note": "Over 6 values, with a standard error of about 10.9. In 3, the form leaves a lasting rearrangement of the film. In 3, the form lies over another that a wider search found at its site.", "r²SCAN": 41.4, "LAK": 41.4, "HSE06": 43.1}, {"member": "In:Ga:Zn = 1:3:6, cooled at 10 K/ps", "note": "Over 7 values, with a standard error of about 6.6. In 3, the form lies over another that a wider search found at its site. In 4, the form leaves a lasting rearrangement of the film."}, {"member": "In:Ga:Zn = 1:1:2, cooled at 30 K/ps", "note": "Over 6 values, with a standard error of about 5.7. In 5, the form leaves a lasting rearrangement of the film. In 1, the form relaxes to another structure in HSE06. In 1, the form lies over another that a wider search found at its site.", "r²SCAN": 35.9, "LAK": 36.0, "HSE06": 37.2}, {"member": "In:Ga:Zn = 2:1:2, cooled at 10 K/ps", "note": "Over 4 values, with a standard error of about 4.1. In 3, the form lies over another that a wider search found at its site. In 1, the form leaves a lasting rearrangement of the film.", "r²SCAN": 22.7, "LAK": 22.7, "HSE06": 23.6}]}, {"quantity": "the mean over a film of the size of ¹¹⁵In's C_Q at a metal with a share of the trapped electrons at charge 0, in MHz", "methods_and_checks": ["Plane-wave PAW DFT in VASP 6.6.1, with the potentials In_d, Ga_d_GW, Zn, O and H, at 450 eV, in a periodic amorphous cell of about 72 metal atoms, made self-consistent at the one k-point (¼, ¼, ¼). Each run begins with a rough one in PBEsol, which in a charged cell gives a BRMIX warning, as it starts from neutral atoms. Every run is a single point at a structure that r²SCAN relaxed in our DFT code, in a cell that a learned potential had quenched. A defect's structure is a minimum from a search about one site. It needn't be the lowest there, nor its charge the stable one. The cell has one defect for about 100 O, and a uniform background cancels any charge. Its O are matched to the perfect film's by the least movement, which also names any vacant site, and a distance from the defect is from the nearest of that site and its H. r²SCAN and LAK are meta-GGAs, and HSE06 is a screened hybrid. A quadrupole coupling, as NMR sees it, is C_Q = eQV_zz/h, where V_zz is the largest principal value in size of the electric field gradient at the nucleus, with the atoms at rest and no spin. η is that tensor's asymmetry, from 0 to 1, and near 1 the sign of C_Q means little. Q is 2.85783 for ²H, −25.58 for ¹⁷O, 772 for ¹¹⁵In, 107 for ⁷¹Ga and 122 for ⁶⁷Zn, in mb (Pyykkö, Mol. Phys. 116, 1328, 2018), the last good to 8%. The cores are frozen, so their polarisation is left out. The atoms described are any H, any hydroxyl's O, the nearest metal to any H on metal and, where electrons are trapped, the nearby metal or pair of metals whose spheres gain most s electrons in r²SCAN. Beside an H, those must also match the metals that hold the electrons in our DFT code. If that leaves no O or no metal, the most changed one is added, which is that within 4 Å whose 1s level the defect moves most, up or down. In, Ga and Zn count as bonded to O within 2.65, 2.35 and 2.5 Å, and to H within 2.45, 2.2 and 2.25, and H to O within 1.3. Against PySCF's r²SCAN with all electrons in 11 small molecules, the gradients at In, Ga and Zn were on average 10 to 12% too small with the usual potentials, and 2 to 4% with semicore ones, which free the next s and p shells. With either they were about 4% too small at O, and 3% too large at H. In four cells of amorphous InGaZnO₄, semicore potentials raised In's by 10%, Ga's by 9% and Zn's by 4%. No value here is corrected for that. In five defects' cells with the usual potentials, a cutoff of 600 eV or four k-points moved an element's in r²SCAN by under 1% on average. No larger cell was tried, and no second code has repeated a film. Against seven measured couplings of Zn, Ga and O in crystalline oxides and hydroxides, r²SCAN's median miss was 20%, which misses our bar of 15%, LAK's 20% and HSE06's 18%. r²SCAN's were 20 to 26% too small at three Ga, 43% at the one Zn, and up to 17% too large at three O. With semicore potentials, which we tried afterwards, its median miss was 18%. We found none at In or H, or in a film. Sites with no such form, which can be most of them, give no value. Two sites that lead to one form count once, and a quantity is over those that have it in all its methods. The methods share their atoms, so they can agree on a difference that is only the sample's scatter."], "members": [{"member": "In:Ga:Zn = 1:3:6, cooled at 10 K/ps", "note": "Over 5 values, with a standard error of about 29. In 2, the form is shallow in r²SCAN, and may ionise in a larger cell.", "r²SCAN": 267.0, "LAK": 276.0, "HSE06": 287.0}, {"member": "In:Ga:Zn = 1:1:2, cooled at 30 K/ps", "note": "Over 17 values, with a standard error of about 25. In 1, the form relaxes to another structure in HSE06. In 1, the form is shallow in r²SCAN, and may ionise in a larger cell. In 2, the form leaves a lasting rearrangement of the film.", "r²SCAN": 258.0, "LAK": 265.0, "HSE06": 275.0}, {"member": "In:Ga:Zn = 2:1:2, cooled at 10 K/ps", "note": "Over 20 values, with a standard error of about 21. In 5, the form is shallow in r²SCAN, and may ionise in a larger cell.", "r²SCAN": 202.0, "LAK": 206.0, "HSE06": 216.0}, {"member": "In:Ga:Zn = 3:1:2, cooled at 10 K/ps", "note": "Over 31 values, with a standard error of about 19. In 11, the form is shallow in r²SCAN, and may ionise in a larger cell. In 9, the form leaves a lasting rearrangement of the film.", "r²SCAN": 231.0, "LAK": 238.0, "HSE06": 247.0}], "agreement": {"margin": 41.0, "all methods": {"on_each_member's_sign": {"agree": 4, "disagree": 0}, "on_each_pair's_order": {"agree": 2, "disagree": 0, "too_close_to_tell": 4}}, "LAK against r²SCAN": {"on_each_member's_sign": {"agree": 4, "disagree": 0}, "on_each_pair's_order": {"agree": 2, "disagree": 0, "too_close_to_tell": 4}, "mean_difference": 6.75, "mean_absolute_difference_as_percent_of_the_mean_size": 2.8, "mean_absolute_difference_in_changes_between_members_as_percent_of_their_mean_size": null}, "HSE06 against r²SCAN": {"on_each_member's_sign": {"agree": 4, "disagree": 0}, "on_each_pair's_order": {"agree": 2, "disagree": 0, "too_close_to_tell": 4}, "mean_difference": 16.8, "mean_absolute_difference_as_percent_of_the_mean_size": 7.0, "mean_absolute_difference_in_changes_between_members_as_percent_of_their_mean_size": null}}}, {"quantity": "the mean over a film of the size of ¹¹⁵In's C_Q at the most changed metal within 4 Å at charge +2, in MHz", "methods_and_checks": ["Plane-wave PAW DFT in VASP 6.6.1, with the potentials In_d, Ga_d_GW, Zn, O and H, at 450 eV, in a periodic amorphous cell of about 72 metal atoms, made self-consistent at the one k-point (¼, ¼, ¼). Each run begins with a rough one in PBEsol, which in a charged cell gives a BRMIX warning, as it starts from neutral atoms. Every run is a single point at a structure that r²SCAN relaxed in our DFT code, in a cell that a learned potential had quenched. A defect's structure is a minimum from a search about one site. It needn't be the lowest there, nor its charge the stable one. The cell has one defect for about 100 O, and a uniform background cancels any charge. Its O are matched to the perfect film's by the least movement, which also names any vacant site, and a distance from the defect is from the nearest of that site and its H. r²SCAN and LAK are meta-GGAs, and HSE06 is a screened hybrid. A quadrupole coupling, as NMR sees it, is C_Q = eQV_zz/h, where V_zz is the largest principal value in size of the electric field gradient at the nucleus, with the atoms at rest and no spin. η is that tensor's asymmetry, from 0 to 1, and near 1 the sign of C_Q means little. Q is 2.85783 for ²H, −25.58 for ¹⁷O, 772 for ¹¹⁵In, 107 for ⁷¹Ga and 122 for ⁶⁷Zn, in mb (Pyykkö, Mol. Phys. 116, 1328, 2018), the last good to 8%. The cores are frozen, so their polarisation is left out. The atoms described are any H, any hydroxyl's O, the nearest metal to any H on metal and, where electrons are trapped, the nearby metal or pair of metals whose spheres gain most s electrons in r²SCAN. Beside an H, those must also match the metals that hold the electrons in our DFT code. If that leaves no O or no metal, the most changed one is added, which is that within 4 Å whose 1s level the defect moves most, up or down. In, Ga and Zn count as bonded to O within 2.65, 2.35 and 2.5 Å, and to H within 2.45, 2.2 and 2.25, and H to O within 1.3. Against PySCF's r²SCAN with all electrons in 11 small molecules, the gradients at In, Ga and Zn were on average 10 to 12% too small with the usual potentials, and 2 to 4% with semicore ones, which free the next s and p shells. With either they were about 4% too small at O, and 3% too large at H. In four cells of amorphous InGaZnO₄, semicore potentials raised In's by 10%, Ga's by 9% and Zn's by 4%. No value here is corrected for that. In five defects' cells with the usual potentials, a cutoff of 600 eV or four k-points moved an element's in r²SCAN by under 1% on average. No larger cell was tried, and no second code has repeated a film. Against seven measured couplings of Zn, Ga and O in crystalline oxides and hydroxides, r²SCAN's median miss was 20%, which misses our bar of 15%, LAK's 20% and HSE06's 18%. r²SCAN's were 20 to 26% too small at three Ga, 43% at the one Zn, and up to 17% too large at three O. With semicore potentials, which we tried afterwards, its median miss was 18%. We found none at In or H, or in a film. Sites with no such form, which can be most of them, give no value. Two sites that lead to one form count once, and a quantity is over those that have it in all its methods. The methods share their atoms, so they can agree on a difference that is only the sample's scatter."], "members": [{"member": "In:Ga:Zn = 1:3:6, cooled at 10 K/ps", "note": "Over 6 values, with a standard error of about 27. In 4, the form leaves a lasting rearrangement of the film.", "r²SCAN": 245.0, "LAK": 242.0, "HSE06": 261.0}, {"member": "In:Ga:Zn = 1:1:2, cooled at 30 K/ps", "note": "Over 7 values, with a standard error of about 28. In 5, the form leaves a lasting rearrangement of the film.", "r²SCAN": 298.0, "LAK": 293.0, "HSE06": 316.0}, {"member": "In:Ga:Zn = 2:1:2, cooled at 10 K/ps", "note": "Over 15 values, with a standard error of about 31. In 6, the form leaves a lasting rearrangement of the film. In 3, the form lies over another that a wider search found at its site.", "r²SCAN": 318.0, "LAK": 313.0, "HSE06": 338.0}, {"member": "In:Ga:Zn = 3:1:2, cooled at 10 K/ps", "note": "Over 17 values, with a standard error of about 21. In 5, the form leaves a lasting rearrangement of the film. In 1, the form relaxes to another structure in HSE06.", "r²SCAN": 270.0, "LAK": 266.0, "HSE06": 285.0}], "agreement": {"margin": 44.0, "all methods": {"on_each_member's_sign": {"agree": 4, "disagree": 0}, "on_each_pair's_order": {"agree": 3, "disagree": 0, "too_close_to_tell": 3}}, "LAK against r²SCAN": {"on_each_member's_sign": {"agree": 4, "disagree": 0}, "on_each_pair's_order": {"agree": 3, "disagree": 0, "too_close_to_tell": 3}, "mean_difference": -4.25, "mean_absolute_difference_as_percent_of_the_mean_size": 1.5, "mean_absolute_difference_in_changes_between_members_as_percent_of_their_mean_size": null}, "HSE06 against r²SCAN": {"on_each_member's_sign": {"agree": 4, "disagree": 0}, "on_each_pair's_order": {"agree": 3, "disagree": 0, "too_close_to_tell": 3}, "mean_difference": 17.2, "mean_absolute_difference_as_percent_of_the_mean_size": 6.1, "mean_absolute_difference_in_changes_between_members_as_percent_of_their_mean_size": null}}}]}